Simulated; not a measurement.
{"formula": "LaPtIn4", "space_group": "Cmcm", "property": "optical response and colour of a metal", "method": {"name": "r²SCAN", "program": "dft", "known_error": "In our tests on 21 metals, its reflectance near 633 nm missed the measured one by 4 percentage points in the median, but by 19 to 28 in copper, TiN and AuAl₂, and in an earlier test by 38 in VN."}, "notes": ["The spectrum is that of independent particles, without local fields or spin–orbit coupling. The free electrons' damping isn't calculated, but taken as 0.1 eV. The transitions between bands are smeared by 0.1 eV, and their lifetimes, which would smooth peaks and dips, are left out.", "A reflectance is a flat surface's at normal incidence, and the colour is that of its mirror reflection in daylight. They and ε are means over polarisations. The film is free-standing and has that mean ε, and the sunlight is AM1.5G. The sphere is far smaller than the wavelength, and a value for a range is a mean over photon energy.", "r²SCAN misplaces the f levels of La, so the transitions from or to them are unreliable.", "The lowest plasmon is taken as the first energy at which ε₁ rises through zero with an ε₂ under 2, or under 5 if that zero is sharp. The strongest peak of energy loss can lie far higher. Over 8 eV ε₁ often grazes zero, so the plasmon can be many eV wide, and another zero could have counted. Its energy hasn't been tested against measurement."], "values": {"unscreened_plasma_energy_of_free_electrons_eV": 4.3, "least_unscreened_plasma_energy_over_polarisations_eV": 3.43, "polarisation_of_plasmon_and_onset": "along a", "lowest_plasmon_eV": 12.15, "interband_onset_eV": null, "reflectance_percent": {"450 nm": 58, "550 nm": 60, "633 nm": 62, "650 nm": 63}, "permittivity_at_633_nm": {"ε1": -7.3, "ε2": 23}, "interband_ε2": {"0.5 eV": 69, "0.75 eV": 51, "1 eV": 39, "1.25 eV": 37, "1.5 eV": 30, "2 eV": 22, "3 eV": 13, "5 eV": 6.7}, "plasmonic_quality_−ε1/ε2_at_633_nm": 0.31, "colour_CIELAB": {"L*": 82, "a*": 1, "b*": 3, "C*": 3}, "sunlight_absorbed_by_an_opaque_piece_percent": 36, "daylight_through_a_10_nm_film_percent": 21, "width_of_hyperbolic_range_eV": 0.0, "absorption_of_a_small_sphere_in_water_um2_per_um3": {"400 to 700 nm": 15, "700 to 1350 nm": 4.3}, "mean_interband_ε2_from_800_to_2500_nm": 43}, "structure": {"cell": {"a": 4.577, "b": 16.975, "c": 7.453}, "sites": [["La", "4c", 0, 0.3781, 0.25], ["Pt", "4c", 0, 0.7253, 0.25], ["In", "4a", 0, 0, 0], ["In", "4c", 0, 0.5679, 0.25], ["In", "8f", 0, 0.1839, 0.0502]], "relaxed_in": "r²SCAN", "starting_structure": "a calculated one from the Alexandria database"}, "ground_state": {"method": "r²SCAN", "program": "dft", "energy_above_hull_meV_per_atom": 0, "magnetic_order": "none"}, "notes_on_the_results": {"notes": ["The free electrons' plasma energy is 4.30 eV (4.8 along a, 3.4 along b and 4.5 along c). The plasmon is given for light polarised along a, where the crystal conducts best. With the transitions between bands, the lowest plasmon lies at 12.15 eV, where that polarisation's ε₁ rises through zero and ε₂, with the free electrons' part, is 0.55.", "For light polarised along a, the ε₂ of the transitions between bands is already over 1 at 0.3 eV, the lowest energy that is looked at, so no onset is given. A clear window, in which it stays under 1 just above the plasmon, is looked for only where the plasmon lies under 5 eV.", "At 633 nm, depending on the polarisation, it reflects 56% along a, 65% along b and 65% along c, a contrast of 9 points.", "The absorption of a small sphere of it in water has no strong, clear peak between 0.5 and 5 eV, but rises to 80 μm² per μm³ by 5 eV. The sphere's plasmon needs ε₁ near −3.5 and a small ε₂.", "From 0.53 eV to 1.20 eV, ε₁ is negative for one polarisation and positive for another, and that is the widest of several such stretches. But to count as hyperbolic it has to be larger in size than ε₂ in both, and no such range is 0.05 eV wide. Within that stretch it comes nearest at 1.00 eV, where ε is −20 + 37i along a, 8.6 + 48i along b and −8.7 + 37i along c."]}, "run_times": {"this_property": ["r²SCAN single point with independent-particle optics (12 atoms, 240 k-points, 120-point k-mesh for the optics, 197 bands, k·p interpolation between the k-points): 2.9 min on 4 vCPUs (AMD EPYC)."]}}